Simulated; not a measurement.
{"material": "amorphous Ta₀.₉Al₀.₁O₂.₄ on GaAs", "family": "amorphous insulators on silicon, germanium and other cubic channels", "design": {"channel": "GaAs", "host": "Ta", "guest": "Al", "share": 0.1, "nitrogen": 0}, "what": "one periodic stack of amorphous Ta₀.₉Al₀.₁O₂.₄ and GaAs(001), with two interfaces", "formula": "Al4Ga48Ta34As40O103", "method": "A stack is periodic, with two abrupt interfaces on GaAs(001), and has no native oxide, interlayer, hydrogen or fixed charge. Both of the channel's faces end in Ga. The insulator has just enough extra anions to take the electrons of the faces' cut bonds. The insulator was melted and quenched between the faces by the learned potential PET-MAD, with every mass set to 25 u, under restraints that keep the channel whole, its back bonds free of anions, the anions apart and the film unpolarised. Then r²SCAN relaxed it for up to about eight steps at one k-point, with the channel's inner planes held, and lined up the two sides by the potentials at their atoms. The insulator's edges are medians over 6 cells of the glass alone, which PET-MAD quenched and r²SCAN relaxed. They are from PBE0 with 1/ε∞ of exact exchange, in one snapshot of PET-MAD's zero-point and 300 K vibrations. The channel's edges are HSE06's at r²SCAN's lattice, with the valence edge raised as spin–orbit coupling raises r²SCAN's. The code is our DFT code, but for the channel's lattice and spin–orbit shift and the glass's ε∞, which are VASP's.", "check_against_measurements": {"summary": "This method failed its check, against internal photoemission from one group on 12 channels and photoemission from seven groups on silicon. Between channels, a change in the insulator's conduction edge over the channel's valence edge was 0.68 eV off (root mean square), where 0.5 was allowed and predicting no change gives 0.70. A change of insulator was 0.69 eV off for electrons, against 0.64, and 0.87 for holes, against 0.92. Without silica, both were about twice as far off as predicting no change. Against internal photoemission, the conduction edges of insulators other than silica lay 0.5 eV too low on silicon, on average, and 0.5 eV too high on germanium. Barriers for holes were 0.7 eV too high on average, and Al₂O₃'s and HfO₂'s on silicon 0.9 to 2.3 eV too high. Nine of the alloy channels weren't compared, SiGe among them. The channel's gap, which the barrier for electrons subtracts, is unchecked, as are the density, the permittivity and the bonds.", "properties": {}}, "caveats": ["The potential feels no long-range field, and it sets where the ions near the interface end up, and so the interface's dipole. Melting eight pairs again in r²SCAN moved their mean barriers by up to 0.7 eV, and the standard errors leave that out.", "A stack has a gap if r²SCAN gives it over 0.3 eV at its one k-point. The others are averaged in, and the mean is unsound if they are the majority.", "By our own rule, a cell is partly crystallised if its cations' strongest Bragg peak is over half a perfect crystal's. Glassy ones have 0.15 to 0.4 of it, and some lie between.", "The hybrid's gaps of these glasses can miss those of real films by about 2 eV either way. Silica's is 9.9 eV against a measured 8.9 (Afanas'ev and Stesmans, 2000)."], "this_stack": {"electron_barrier_ev": 1.279, "hole_barrier_ev": 3.235, "r2scan_gap_at_one_k_point_ev": 1.838}, "mean_of_all_stacks": {"electron_barrier_ev": 1.259, "hole_barrier_ev": 3.256, "percent_with_a_gap": 100.0}, "partly_crystallised": false, "strongest_bragg_peak_of_the_cations": 0.269, "mean_atom_of_the_channel_faces": {"bonds_to_insulator_anions": 2.0, "bonds_to_insulator_cations": 0.062, "bonds_along_the_face": 0.0, "share_with_under_four_bonds": 0.0}, "largest_force_left_ev_angstrom": 0.069, "quench_ps": 13.8, "structure_from_learned_potential": {"lattice_angstrom": [[11.336, 0.0, 0.0], [0.0, 11.336, 0.0], [0.0, 0.0, 31.98]], "sites_fractional": [["Ga", 0.0108, 0.0379, 0.4436], ["Ga", 0.2381, 0.2418, 0.4369], ["Ga", 0.0124, 0.522, 0.4454], ["Ga", 0.2342, 0.7248, 0.4504], ["Ga", 0.5215, 0.0278, 0.4413], ["Ga", 0.7266, 0.2227, 0.4394], ["Ga", 0.525, 0.5389, 0.4479], ["Ga", 0.7346, 0.7369, 0.4409], ["As", 0.1217, 0.3844, 0.3994], ["As", 0.3776, 0.1288, 0.3966], ["As", 0.1259, 0.8778, 0.4069], ["As", 0.3723, 0.6262, 0.4016], ["As", 0.6209, 0.3819, 0.4031], ["As", 0.873, 0.1269, 0.3951], ["As", 0.6241, 0.8789, 0.3986], ["As", 0.8741, 0.623, 0.3988], ["Ga", 0.9995, 0.254, 0.354], ["Ga", 0.2493, 0.9965, 0.3565], ["Ga", 0.0024, 0.7538, 0.3572], ["Ga", 0.2525, 0.5031, 0.3548], ["Ga", 0.5015, 0.2576, 0.3551], ["Ga", 0.7497, 0.997, 0.3536], ["Ga", 0.4977, 0.7528, 0.3559], ["Ga", 0.7494, 0.4965, 0.3556], ["As", 0.125, 0.125, 0.3102], ["As", 0.375, 0.375, 0.3102], ["As", 0.125, 0.625, 0.3102], ["As", 0.375, 0.875, 0.3102], ["As", 0.625, 0.125, 0.3102], ["As", 0.875, 0.375, 0.3102], ["As", 0.625, 0.625, 0.3102], ["As", 0.875, 0.875, 0.3102], ["Ga", 0.0, 0.0, 0.2659], ["Ga", 0.25, 0.25, 0.2659], ["Ga", 0.0, 0.5, 0.2659], ["Ga", 0.25, 0.75, 0.2659], ["Ga", 0.5, 0.0, 0.2659], ["Ga", 0.75, 0.25, 0.2659], ["Ga", 0.5, 0.5, 0.2659], ["Ga", 0.75, 0.75, 0.2659], ["As", 0.125, 0.375, 0.2216], ["As", 0.375, 0.125, 0.2216], ["As", 0.125, 0.875, 0.2216], ["As", 0.375, 0.625, 0.2216], ["As", 0.625, 0.375, 0.2216], ["As", 0.875, 0.125, 0.2216], ["As", 0.625, 0.875, 0.2216], ["As", 0.875, 0.625, 0.2216], ["Ga", 0.0, 0.25, 0.1772], ["Ga", 0.25, 0.0, 0.1772], ["Ga", 0.0, 0.75, 0.1772], ["Ga", 0.25, 0.5, 0.1772], ["Ga", 0.5, 0.25, 0.1772], ["Ga", 0.75, 0.0, 0.1772], ["Ga", 0.5, 0.75, 0.1772], ["Ga", 0.75, 0.5, 0.1772], ["As", 0.125, 0.125, 0.1329], ["As", 0.375, 0.375, 0.1329], ["As", 0.125, 0.625, 0.1329], ["As", 0.375, 0.875, 0.1329], ["As", 0.625, 0.125, 0.1329], ["As", 0.875, 0.375, 0.1329], ["As", 0.625, 0.625, 0.1329], ["As", 0.875, 0.875, 0.1329], ["Ga", 0.0021, 0.9961, 0.089], ["Ga", 0.2518, 0.2509, 0.0869], ["Ga", 0.9981, 0.4969, 0.0871], ["Ga", 0.2488, 0.7516, 0.0897], ["Ga", 0.4936, 0.0048, 0.0864], ["Ga", 0.7566, 0.2442, 0.0898], ["Ga", 0.4999, 0.4944, 0.0883], ["Ga", 0.7476, 0.7507, 0.0898], ["As", 0.1189, 0.3686, 0.0407], ["As", 0.3792, 0.1361, 0.0417], ["As", 0.1278, 0.8738, 0.0457], ["As", 0.3664, 0.6203, 0.0461], ["As", 0.63, 0.3627, 0.0469], ["As", 0.8771, 0.1193, 0.0445], ["As", 0.6205, 0.868, 0.0431], ["As", 0.8672, 0.6264, 0.0454], ["Ga", 0.0259, 0.2065, 0.998], ["Ga", 0.2389, 0.017, 0.0031], ["Ga", 0.9968, 0.7503, 0.0038], ["Ga", 0.2151, 0.5241, 0.001], ["Ga", 0.5222, 0.2512, 0.9941], ["Ga", 0.7656, 0.9788, 0.0034], ["Ga", 0.5102, 0.7221, 0.0024], ["Ga", 0.7221, 0.5126, 0.0063], ["O", 0.4289, 0.3853, 0.9819], ["Ta", 0.9322, 0.8665, 0.6808], ["O", 0.4446, 0.2629, 0.8548], ["O", 0.5897, 0.6409, 0.5662], ["O", 0.4662, 0.2011, 0.6401], ["O", 0.1182, 0.1497, 0.4624], ["Ta", 0.0105, 0.6011, 0.7197], ["Ta", 0.1852, 0.5568, 0.6188], ["O", 0.7813, 0.3344, 0.8809], ["O", 0.5854, 0.5805, 0.9832], ["O", 0.595, 0.2524, 0.9322], ["O", 0.2599, 0.6931, 0.6482], ["O", 0.1123, 0.6305, 0.4744], ["O", 0.9796, 0.2081, 0.6442], ["O", 0.4316, 0.1772, 0.7396], ["O", 0.133, 0.1084, 0.9771], ["Ta", 0.8906, 0.8888, 0.5225], ["O", 0.095, 0.0044, 0.7909], ["Al", 0.6078, 0.2632, 0.6411], ["Ta", 0.6065, 0.3126, 0.8727], ["O", 0.4041, 0.0844, 0.8093], ["Ta", 0.6129, 0.7846, 0.8627], ["O", 0.6628, 0.918, 0.8367], ["O", 0.4098, 0.0388, 0.5719], ["Ta", 0.3412, 0.1092, 0.8652], ["O", 0.4404, 0.7506, 0.8607], ["O", 0.6864, 0.1257, 0.6302], ["O", 0.4231, 0.1064, 0.9167], ["O", 0.0405, 0.5894, 0.6563], ["O", 0.957, 0.5997, 0.7776], ["O", 0.0393, 0.8083, 0.5258], ["O", 0.2007, 0.7792, 0.7866], ["O", 0.185, 0.4157, 0.6496], ["O", 0.3018, 0.9479, 0.8739], ["O", 0.2643, 0.6005, 0.8283], ["Ta", 0.3334, 0.1263, 0.6199], ["O", 0.7439, 0.8647, 0.5499], ["Ta", 0.8606, 0.1256, 0.6119], ["O", 0.2769, 0.9693, 0.7294], ["O", 0.8404, 0.5083, 0.6156], ["O", 0.1079, 0.5084, 0.568], ["Ta", 0.1038, 0.5757, 0.8087], ["O", 0.9735, 0.7294, 0.934], ["Ta", 0.6892, 0.5143, 0.5933], ["O", 0.8245, 0.2856, 0.4807], ["O", 0.2599, 0.8362, 0.5717], ["O", 0.6987, 0.321, 0.6816], ["O", 0.8946, 0.6533, 0.5589], ["O", 0.2059, 0.1969, 0.8665], ["Ta", 0.6839, 0.0751, 0.8126], ["O", 0.7383, 0.9804, 0.9438], ["O", 0.748, 0.4529, 0.541], ["O", 0.8309, 0.9965, 0.6599], ["O", 0.2093, 0.0273, 0.5246], ["O", 0.3163, 0.7427, 0.5012], ["Ta", 0.6049, 0.5297, 0.7855], ["O", 0.9624, 0.4912, 0.5016], ["O", 0.8639, 0.2205, 0.7364], ["Ta", 0.4404, 0.0073, 0.748], ["Ta", 0.4362, 0.2684, 0.7887], ["O", 0.1049, 0.6341, 0.9824], ["Ta", 0.3593, 0.842, 0.9175], ["O", 0.653, 0.1243, 0.8738], ["O", 0.0233, 0.2215, 0.8091], ["O", 0.8393, 0.5403, 0.7002], ["Ta", 0.4427, 0.5168, 0.9483], ["O", 0.7371, 0.4299, 0.7645], ["O", 0.8839, 0.7399, 0.7193], ["Ta", 0.8876, 0.3826, 0.9226], ["Ta", 0.815, 0.3704, 0.7184], ["O", 0.2779, 0.3019, 0.794], ["Ta", 0.3601, 0.7241, 0.8074], ["Ta", 0.4207, 0.6473, 0.537], ["O", 0.729, 0.7527, 0.903], ["O", 0.5106, 0.9914, 0.692], ["O", 0.2759, 0.2845, 0.4924], ["O", 0.5311, 0.9047, 0.9096], ["Al", 0.6198, 0.8003, 0.5693], ["O", 0.6266, 0.125, 0.4649], ["O", 0.8415, 0.803, 0.4767], ["Ta", 0.0957, 0.2819, 0.6778], ["O", 0.6068, 0.0231, 0.7651], ["Ta", 0.173, 0.1932, 0.5233], ["Ta", 0.8775, 0.3534, 0.5272], ["Ta", 0.0396, 0.6385, 0.5342], ["O", 0.9961, 0.4034, 0.7077], ["Ta", 0.9816, 0.123, 0.7672], ["O", 0.093, 0.4286, 0.83], ["O", 0.8578, 0.75, 0.6419], ["O", 0.6009, 0.8752, 0.6177], ["O", 0.4465, 0.5264, 0.5002], ["O", 0.094, 0.1954, 0.7274], ["O", 0.8391, 0.0694, 0.7982], ["O", 0.4275, 0.8638, 0.7796], ["O", 0.2694, 0.5255, 0.9433], ["O", 0.9196, 0.9365, 0.8846], ["O", 0.4816, 0.8149, 0.5455], ["O", 0.987, 0.9725, 0.7256], ["O", 0.2271, 0.1907, 0.6603], ["O", 0.9271, 0.0232, 0.4925], ["O", 0.0871, 0.7023, 0.595], ["Al", 0.9339, 0.6366, 0.6156], ["O", 0.5162, 0.4518, 0.9042], ["O", 0.2896, 0.9691, 0.6397], ["O", 0.1519, 0.562, 0.7474], ["O", 0.9131, 0.0148, 0.5767], ["O", 0.4397, 0.7059, 0.9482], ["O", 0.0318, 0.2723, 0.5351], ["O", 0.7968, 0.469, 0.9576], ["O", 0.3184, 0.9194, 0.965], ["O", 0.8296, 0.25, 0.5753], ["O", 0.0866, 0.7728, 0.7106], ["O", 0.6175, 0.4475, 0.8374], ["O", 0.7014, 0.8453, 0.6957], ["Ta", 0.3515, 0.9358, 0.5317], ["O", 0.0247, 0.4743, 0.9153], ["O", 0.6037, 0.3835, 0.6074], ["Ta", 0.5887, 0.0691, 0.9278], ["O", 0.6435, 0.6278, 0.7365], ["O", 0.3277, 0.5822, 0.5788], ["Ta", 0.7322, 0.6735, 0.6913], ["O", 0.645, 0.6708, 0.8234], ["O", 0.9366, 0.2549, 0.9522], ["O", 0.8922, 0.8748, 0.9851], ["O", 0.0531, 0.8994, 0.642], ["O", 0.6525, 0.615, 0.6449], ["O", 0.2281, 0.74, 0.9097], ["Ta", 0.8544, 0.8543, 0.9236], ["Al", 0.1523, 0.2881, 0.8257], ["O", 0.6259, 0.6489, 0.4673], ["O", 0.2483, 0.2086, 0.5774], ["O", 0.4544, 0.6214, 0.7806], ["Ta", 0.2015, 0.8332, 0.6246], ["O", 0.0537, 0.6514, 0.8604], ["O", 0.4231, 0.9697, 0.4815], ["Ta", 0.6479, 0.9659, 0.6605], ["Ta", 0.1428, 0.8966, 0.7501], ["Ta", 0.1015, 0.6316, 0.9168], ["O", 0.4972, 0.4083, 0.7669], ["O", 0.618, 0.2319, 0.8089], ["O", 0.585, 0.0947, 0.986]]}, "structure_after_r2scan": {"lattice_angstrom": [[11.336, 0.0, 0.0], [0.0, 11.336, 0.0], [0.0, 0.0, 31.98]], "sites_fractional": [["Ga", 0.0139, 0.0307, 0.4401], ["Ga", 0.2398, 0.2382, 0.4353], ["Ga", 0.0144, 0.5186, 0.4436], ["Ga", 0.2386, 0.721, 0.4497], ["Ga", 0.5226, 0.0222, 0.4405], ["Ga", 0.7271, 0.217, 0.4382], ["Ga", 0.5279, 0.5341, 0.4456], ["Ga", 0.7367, 0.7321, 0.4397], ["As", 0.1236, 0.3817, 0.3986], ["As", 0.3793, 0.1254, 0.3961], ["As", 0.1292, 0.8728, 0.4056], ["As", 0.3746, 0.6243, 0.4005], ["As", 0.623, 0.378, 0.4023], ["As", 0.8741, 0.1245, 0.3938], ["As", 0.6274, 0.8765, 0.3982], ["As", 0.8751, 0.619, 0.3976], ["Ga", 0.9995, 0.2534, 0.3535], ["Ga", 0.2493, 0.9955, 0.3559], ["Ga", 0.0024, 0.7523, 0.3567], ["Ga", 0.2527, 0.5025, 0.3543], ["Ga", 0.5014, 0.256, 0.3546], ["Ga", 0.7492, 0.9965, 0.3529], ["Ga", 0.4988, 0.7527, 0.3555], ["Ga", 0.7486, 0.4947, 0.3548], ["As", 0.125, 0.125, 0.3102], ["As", 0.375, 0.375, 0.3102], ["As", 0.125, 0.625, 0.3102], ["As", 0.375, 0.875, 0.3102], ["As", 0.625, 0.125, 0.3102], ["As", 0.875, 0.375, 0.3102], ["As", 0.625, 0.625, 0.3102], ["As", 0.875, 0.875, 0.3102], ["Ga", 0.0, 0.0, 0.2659], ["Ga", 0.25, 0.25, 0.2659], ["Ga", 0.0, 0.5, 0.2659], ["Ga", 0.25, 0.75, 0.2659], ["Ga", 0.5, 0.0, 0.2659], ["Ga", 0.75, 0.25, 0.2659], ["Ga", 0.5, 0.5, 0.2659], ["Ga", 0.75, 0.75, 0.2659], ["As", 0.125, 0.375, 0.2216], ["As", 0.375, 0.125, 0.2216], ["As", 0.125, 0.875, 0.2216], ["As", 0.375, 0.625, 0.2216], ["As", 0.625, 0.375, 0.2216], ["As", 0.875, 0.125, 0.2216], ["As", 0.625, 0.875, 0.2216], ["As", 0.875, 0.625, 0.2216], ["Ga", 0.0, 0.25, 0.1772], ["Ga", 0.25, 0.0, 0.1772], ["Ga", 0.0, 0.75, 0.1772], ["Ga", 0.25, 0.5, 0.1772], ["Ga", 0.5, 0.25, 0.1772], ["Ga", 0.75, 0.0, 0.1772], ["Ga", 0.5, 0.75, 0.1772], ["Ga", 0.75, 0.5, 0.1772], ["As", 0.125, 0.125, 0.1329], ["As", 0.375, 0.375, 0.1329], ["As", 0.125, 0.625, 0.1329], ["As", 0.375, 0.875, 0.1329], ["As", 0.625, 0.125, 0.1329], ["As", 0.875, 0.375, 0.1329], ["As", 0.625, 0.625, 0.1329], ["As", 0.875, 0.875, 0.1329], ["Ga", 0.0016, 0.9982, 0.0891], ["Ga", 0.2461, 0.255, 0.088], ["Ga", 0.9982, 0.4969, 0.087], ["Ga", 0.2503, 0.7509, 0.0898], ["Ga", 0.4973, 0.0004, 0.0875], ["Ga", 0.7575, 0.2439, 0.0902], ["Ga", 0.4988, 0.498, 0.089], ["Ga", 0.7475, 0.7503, 0.0891], ["As", 0.12, 0.373, 0.0388], ["As", 0.3675, 0.1256, 0.0457], ["As", 0.1301, 0.8757, 0.046], ["As", 0.3669, 0.6219, 0.0446], ["As", 0.6305, 0.367, 0.0491], ["As", 0.8801, 0.1227, 0.0436], ["As", 0.6212, 0.8676, 0.041], ["As", 0.8665, 0.6236, 0.0444], ["Ga", 0.0299, 0.2091, 0.9966], ["Ga", 0.2377, 0.0123, 0.0001], ["Ga", 0.9996, 0.7516, 0.0061], ["Ga", 0.2157, 0.5309, 0.9981], ["Ga", 0.5035, 0.2465, 0.007], ["Ga", 0.7741, 0.976, 0.0039], ["Ga", 0.5108, 0.7201, 0.9997], ["Ga", 0.7235, 0.5077, 0.0041], ["O", 0.4382, 0.3734, 0.9779], ["Ta", 0.9575, 0.8633, 0.6771], ["O", 0.4581, 0.268, 0.8502], ["O", 0.6011, 0.6346, 0.5655], ["O", 0.4768, 0.1894, 0.6338], ["O", 0.1197, 0.1434, 0.4593], ["Ta", 0.0189, 0.5627, 0.7169], ["Ta", 0.2018, 0.5493, 0.616], ["O", 0.7971, 0.3368, 0.8759], ["O", 0.5856, 0.5764, 0.9819], ["O", 0.6216, 0.2566, 0.9259], ["O", 0.2696, 0.6814, 0.6454], ["O", 0.1167, 0.6253, 0.4721], ["O", 0.9972, 0.2035, 0.6355], ["O", 0.4676, 0.183, 0.736], ["O", 0.1349, 0.1088, 0.9753], ["Ta", 0.8977, 0.8799, 0.5198], ["O", 0.1166, 0.0192, 0.7857], ["Al", 0.6172, 0.2511, 0.6364], ["Ta", 0.6224, 0.3142, 0.8682], ["O", 0.4311, 0.0852, 0.8057], ["Ta", 0.6201, 0.7931, 0.8613], ["O", 0.6733, 0.9204, 0.8328], ["O", 0.4139, 0.0232, 0.5684], ["Ta", 0.3592, 0.1083, 0.8605], ["O", 0.4474, 0.7536, 0.857], ["O", 0.6993, 0.1155, 0.6265], ["O", 0.4323, 0.1152, 0.9135], ["O", 0.0523, 0.5742, 0.6554], ["O", 0.9648, 0.5426, 0.775], ["O", 0.0454, 0.799, 0.525], ["O", 0.2294, 0.8015, 0.7755], ["O", 0.199, 0.408, 0.6473], ["O", 0.3169, 0.9489, 0.8695], ["O", 0.2677, 0.6168, 0.8195], ["Ta", 0.3444, 0.1111, 0.615], ["O", 0.7517, 0.857, 0.5477], ["Ta", 0.8728, 0.12, 0.6068], ["O", 0.3062, 0.9955, 0.7268], ["O", 0.8525, 0.4969, 0.6144], ["O", 0.1242, 0.5017, 0.564], ["Ta", 0.1091, 0.5624, 0.8076], ["O", 0.981, 0.7439, 0.9248], ["Ta", 0.7012, 0.508, 0.5922], ["O", 0.8264, 0.2826, 0.4786], ["O", 0.2642, 0.8302, 0.5732], ["O", 0.7023, 0.307, 0.6786], ["O", 0.9031, 0.6404, 0.5584], ["O", 0.2189, 0.1868, 0.8602], ["Ta", 0.7028, 0.0786, 0.8115], ["O", 0.7399, 0.9894, 0.9454], ["O", 0.7527, 0.4505, 0.5391], ["O", 0.8543, 0.9962, 0.6545], ["O", 0.2133, 0.0145, 0.52], ["O", 0.3207, 0.7358, 0.5017], ["Ta", 0.6176, 0.5379, 0.7836], ["O", 0.9669, 0.4864, 0.4998], ["O", 0.8637, 0.2077, 0.7341], ["Ta", 0.4711, 0.0122, 0.7453], ["Ta", 0.4551, 0.2729, 0.785], ["O", 0.1048, 0.643, 0.9786], ["Ta", 0.3687, 0.842, 0.9144], ["O", 0.6586, 0.1233, 0.8701], ["O", 0.0373, 0.2384, 0.7995], ["O", 0.8424, 0.5246, 0.6967], ["Ta", 0.4499, 0.5085, 0.9464], ["O", 0.7365, 0.4242, 0.7599], ["O", 0.9361, 0.7176, 0.7148], ["Ta", 0.8935, 0.3851, 0.9205], ["Ta", 0.8152, 0.3576, 0.7159], ["O", 0.2928, 0.2923, 0.7869], ["Ta", 0.3746, 0.7331, 0.8023], ["Ta", 0.4338, 0.6386, 0.5356], ["O", 0.7385, 0.7647, 0.9012], ["O", 0.5394, 0.9837, 0.69], ["O", 0.2784, 0.2753, 0.4912], ["O", 0.5374, 0.9088, 0.9066], ["Al", 0.6282, 0.7942, 0.5682], ["O", 0.6266, 0.1207, 0.464], ["O", 0.8492, 0.7897, 0.475], ["Ta", 0.1108, 0.269, 0.6714], ["O", 0.638, 0.0297, 0.7614], ["Ta", 0.1743, 0.1817, 0.5202], ["Ta", 0.8809, 0.3476, 0.5252], ["Ta", 0.0472, 0.6282, 0.5324], ["O", 0.001, 0.386, 0.7044], ["Ta", 0.9888, 0.1217, 0.7647], ["O", 0.1314, 0.4234, 0.8339], ["O", 0.8746, 0.7392, 0.6412], ["O", 0.6234, 0.8619, 0.6183], ["O", 0.4523, 0.5192, 0.4979], ["O", 0.0962, 0.1785, 0.7196], ["O", 0.8616, 0.0715, 0.8023], ["O", 0.4546, 0.8686, 0.7753], ["O", 0.2772, 0.5252, 0.9427], ["O", 0.9201, 0.961, 0.8849], ["O", 0.4901, 0.8067, 0.5444], ["O", 0.9882, 0.965, 0.7255], ["O", 0.2421, 0.182, 0.657], ["O", 0.9286, 0.0122, 0.488], ["O", 0.0951, 0.6883, 0.5948], ["Al", 0.9483, 0.625, 0.6145], ["O", 0.5214, 0.4507, 0.9008], ["O", 0.297, 0.9612, 0.6391], ["O", 0.1622, 0.5737, 0.7446], ["O", 0.9205, 0.0147, 0.5693], ["O", 0.4466, 0.7059, 0.9447], ["O", 0.0337, 0.2639, 0.5322], ["O", 0.7978, 0.4673, 0.9555], ["O", 0.3222, 0.9214, 0.9612], ["O", 0.8287, 0.2475, 0.5727], ["O", 0.1306, 0.8259, 0.6921], ["O", 0.634, 0.4547, 0.8347], ["O", 0.7499, 0.8466, 0.6952], ["Ta", 0.3501, 0.9183, 0.5284], ["O", 0.0263, 0.4839, 0.9138], ["O", 0.6139, 0.3782, 0.6057], ["Ta", 0.5957, 0.0855, 0.9278], ["O", 0.6745, 0.6394, 0.7378], ["O", 0.3442, 0.5708, 0.5776], ["Ta", 0.7573, 0.6698, 0.6889], ["O", 0.6527, 0.6755, 0.823], ["O", 0.9442, 0.2591, 0.9505], ["O", 0.898, 0.8727, 0.984], ["O", 0.0475, 0.8997, 0.6282], ["O", 0.6677, 0.6124, 0.6454], ["O", 0.2349, 0.7405, 0.9051], ["Ta", 0.8601, 0.8684, 0.922], ["Al", 0.1712, 0.2809, 0.8202], ["O", 0.6232, 0.6487, 0.4656], ["O", 0.2491, 0.1901, 0.5745], ["O", 0.4691, 0.6295, 0.7757], ["Ta", 0.2022, 0.8274, 0.6263], ["O", 0.0578, 0.6485, 0.8546], ["O", 0.4248, 0.9539, 0.4787], ["Ta", 0.6765, 0.9587, 0.6586], ["Ta", 0.1693, 0.9194, 0.7425], ["Ta", 0.1026, 0.6404, 0.9135], ["O", 0.5052, 0.4183, 0.7655], ["O", 0.6362, 0.237, 0.8059], ["O", 0.5778, 0.1124, 0.985]]}, "definitions": "The barrier for holes is the channel's valence edge less the insulator's, and that for electrons is the insulator's conduction edge less the channel's. By our own rule, the glass's valence edge passes over one filled level for every 20 anions, which in oxides usually puts it 0.2 to 0.7 eV under the highest, and with nitrogen can put it further. Its conduction edge passes over up to as many empty levels that are spread over fewer than ten atoms.", "run_times": ["r²SCAN and HSE06 on the channel's crystal in our DFT code (8 atoms): 46 s on 16 vCPUs (Intel Xeon).", "melt, quench and vibrations of the glass with PET-MAD, 6 runs (102 atoms): 797 to 1,451 s each on 4 vCPUs (AMD EPYC, Intel Xeon).", "r²SCAN relaxation of the glass in our DFT code, 6 runs (102 atoms): 92 to 294 s each on 16 vCPUs (AMD EPYC).", "levels of the glass in our DFT code, once with HSE06 and twice with dielectric-dependent PBE0, 6 runs (102 atoms): 207 to 438 s each on 16 vCPUs (AMD EPYC, Intel Xeon).", "melt and quench of the insulator on the channel with PET-MAD, 10 runs (229 atoms): 661 to 1,435 s each on 16 vCPUs (AMD EPYC, Intel Xeon).", "r²SCAN relaxation of the stack in our DFT code, 10 runs (229 atoms): 190 to 694 s each on 16 vCPUs (AMD EPYC, Intel Xeon)."]}